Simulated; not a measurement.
{"title": "On bare bixbyite Y₂O₃(111), SiBr₄ converts the oxide: one Y atom leaves with Br ligands, and the rest of the reagent stays", "sort": "conversion", "process": "A model of a step in thermal atomic layer etching. Materials and reagents are varied systematically, so this pair needn't be a known or workable etch.", "surface": "bare bixbyite Y₂O₃(111). The reacting atom is one of the top Y atoms, chosen for its low coordination. It starts with 5 O as neighbours.", "notation": "Each energy is that of its equation's right side less the left, so it's negative where energy is released. What isn't in square brackets is a gas.", "series": [{"series": "On oxides, SiBr₄ converts the oxide: a metal atom leaves with Br ligands, and the rest of the reagent stays", "what_changes": "the surface", "here": "bare bixbyite Y₂O₃(111)"}, {"series": "On the (111) face of a bixbyite oxide, SiBr₄ converts the oxide: a metal atom leaves with Br ligands, and the rest of the reagent stays", "what_changes": "the compound", "here": "Y₂O₃"}], "method": {"slab": "The slab was cut from the bulk crystal, with 3 trilayers, of which the lowest is held. Its back is bare and relaxed. For this record DFT relaxed all but the 40 held atoms of the slab's 120 (Y₄₈O₇₂), in a periodic cell of 14.97 by 14.97 Å at 120° (1.94 nm²) that is 27.5 Å high.", "dft": "Plane-wave PAW DFT in our DFT code, with a cutoff of 570 eV (around which the plane waves fade out), the Γ point alone, Gaussian smearing of 0.02 eV and a dipole correction. Each gas is one molecule in a box, at the same cutoff. Structures were converged on r²SCAN+rVV10's own forces, to 0.03 eV/Å unless a doubt says otherwise, by our optimiser, in which a learned potential only chooses the next point. Each energy is then a single point with a search for lower electronic states, magnetic ones included. The values in HSE06-D3(BJ), rev-vdW-DF2, RPBE and ωB97M-V are such single points on r²SCAN+rVV10's structures, and not those methods' own minima or saddles. RPBE has no dispersion term, so can put a state that dispersion binds, as it does a large adsorbed molecule, far too high.", "search": "Each changed surface was searched with the potential PET-MAD-S 1.6, learned from r²SCAN without spin, with D3(BJ) added, in 432 relaxations from random starts, short hot dynamics, ligands placed anew and hops of anions. Only forms in which every ligand is whole and bonded to some metal atom or the new centre, and no other metal atom has moved by over 1.6 Å, were counted. Those counts include a deeper search, from new starts and with more moves of anions, for the surface with 1 Si in place of its Y atom, and 1 Br adsorbed. Molecules' shapes and spins were searched with the learned potential OrbMol-v2. DFT relaxed the lowest one or few of each, and its own lowest is given. A lower form may exist."}, "known_errors": ["This sort of step hasn't been checked against measurements on surfaces.", "A search with twice the effort and another seed led DFT to a form of one of the changed surfaces over 0.1 eV lower in 11 of 46 repeated cases (by up to 1.33 eV). Those repeats were made without any deeper search. On halides, slabs with 1.5 to 2.1 times the atoms changed 12 cases' energies by 0.076 eV on average (2.1% of their mean size), and by at most 0.22. VASP, on the same structures and where it found the same total moments, changed 26 cases' energies by 0.035 eV on average (1.3% of their mean size), and by at most 0.18. A finer k-mesh changed 24 cases' energies by 0.007 eV on average (0.2% of their mean size), and by at most 0.08.", "With two or more ligands on the atom, one search alone can miss a far lower form. ", "Molecules and crystals passed our check of the changes between like cases, against measured or tabulated enthalpies, which include the vibrations that these energies lack. r²SCAN+rVV10's mean errors, with their shares of the enthalpies' mean size, were 0.17 eV (5%) for 19 sublimations of halides, 0.10 eV (9%) for 13 gaseous dimers and adducts, 0.31 eV (33%) for 9 gas reactions that each exchange two to four F for Cl (half of it from InF₃ alone) and 0.33 eV (35%) for 4 reactions that form gaseous acetylacetonates. In the first two groups its values mostly lie above the enthalpies. On r²SCAN+rVV10's structures the four shares were 4, 8, 50 and 52% in HSE06-D3(BJ); 11, 10, 39 and 46% in rev-vdW-DF2; 43, 42, 41 and 53% in RPBE; 4, 5, 35 and 24% in ωB97M-V.", "Energies are electronic ones, extrapolated to no smearing, with no zero-point, thermal or entropy terms and no spin–orbit coupling. They hold for this slab and coverage, and the slab's size wasn't varied for this case.", "These are differences between minima. No barrier was calculated, nor any decomposition of the ligands, and each gas is the one written molecule, though some would condense or form larger ones.", "A conversion counts from the free reagent and the bare surface, so it includes the binding of all that stays. The merely adsorbed reagent may lie far lower, so a negative value doesn't show that the oxide is etched."], "values": [{"quantity": "energy of the conversion", "definition": "[the starting surface] + SiBr₄ → [the surface with 1 Si in place of its Y atom, and 1 Br adsorbed] + YBr₃", "eV": {"r²SCAN+rVV10": -2.37, "HSE06-D3(BJ)": -2.28, "rev-vdW-DF2": -1.96, "RPBE": -1.97, "ωB97M-V": -2.51}, "agreement": "The 4 methods with dispersion agree on the sign, and span 0.55 eV, or 23% of r²SCAN+rVV10's value. RPBE, without dispersion, has the same sign as r²SCAN+rVV10."}], "states": {"about": "All of these are r²SCAN+rVV10's, unless a key names another method. An atom's number is its place in the cell, and a bonded neighbour is any atom within about 1.3 times the sum of the covalent radii. A slab's gap and edges are those of the whole thin slab at its k-points, surface states and underside included, so they aren't the material's own. Where a molecule has no bound empty level, its LUMO is a state of its box. The dipole is the whole cell's, and is positive where its positive end is on top. Numbers differ from state to state. Positions are those of the reacting atom, its ligands and their bonded neighbours, or of the atoms around a vacancy, with the vacuum along +z.", "each": [{"state": "the starting surface", "formula": "Y₄₈O₇₂", "bonded_neighbours_Å": {"Y106": "O115 2.18, O80 2.20, O111 2.24, O109 2.24, O88 2.40"}, "bonds_that_tie_it_to_the_surface_Å": {"Y106": [2.18, 2.2, 2.24, 2.24, 2.4]}, "bader_charges_e": {"Y106": 2.19}, "gap_eV": {"r²SCAN+rVV10": 3.51, "HSE06-D3(BJ)": 4.38}, "band_edges_from_the_vacuum_eV": {"r²SCAN+rVV10": {"highest_filled": -5.7, "lowest_empty": -2.19}, "HSE06-D3(BJ)": {"highest_filled": -6.37, "lowest_empty": -1.99}}, "dipole_e_Å": 0.0}, {"state": "SiBr₄", "formula": "SiBr₄", "bonded_neighbours_Å": {"Si1": "Br4 2.19, Br3 2.19, Br5 2.19, Br2 2.19"}, "bader_charges_e": {"Si1": 2.72, "Br5": -0.68}}, {"state": "the surface with 1 Si in place of its Y atom, and 1 Br adsorbed", "formula": "Y₄₇SiO₇₂Br", "other_starts_relaxed_by_dft_lie_higher_by_eV": [0.07], "bonded_neighbours_Å": {"Si120": "O114 1.66, O108 1.67, O110 1.68, O80 1.70"}, "bonds_that_tie_it_to_the_surface_Å": {"Si120": [1.66, 1.67, 1.68, 1.7]}, "ligands'_bonds_to_metal_atoms_Å": ["Br: Br121–Y94 3.11, Br121–Y102 3.02, Br121–Y105 3.06"], "bader_charges_e": {"Si120": 3.28, "Br121": -0.8}, "gap_eV": {"r²SCAN+rVV10": 3.44, "HSE06-D3(BJ)": 4.31}, "band_edges_from_the_vacuum_eV": {"r²SCAN+rVV10": {"highest_filled": -5.89, "lowest_empty": -2.45}, "HSE06-D3(BJ)": {"highest_filled": -6.56, "lowest_empty": -2.25}}, "dipole_e_Å": -0.33}, {"state": "YBr₃", "formula": "YBr₃", "bonded_neighbours_Å": {"Y1": "Br3 2.58, Br4 2.59, Br2 2.59"}, "bader_charges_e": {"Y1": 2.07, "Br2": -0.69, "Br3": -0.69, "Br4": -0.69}, "homo_lumo_gap_eV": {"r²SCAN+rVV10": 4.2, "HSE06-D3(BJ)": 4.8}}]}, "run_times": ["r²SCAN+rVV10 relaxation in our DFT code, with the learned potential PET-MAD choosing the steps, 3 runs (120 to 121 atoms): 60 to 87 s each on 16 vCPUs (AMD EPYC, Intel Xeon).", "r²SCAN+rVV10 single point in our DFT code, with a search for lower electronic states, 3 runs (120 to 121 atoms): 167 to 253 s each on 16 vCPUs (AMD EPYC, AMD EPYC 9755).", "search for low forms with the learned potential PET-MAD and D3(BJ), 4 runs (121 to 122 atoms): 1,119 to 3,117 s each on 16 vCPUs (AMD EPYC, Intel Xeon).", "search for low forms with the learned potential PET-MAD and D3(BJ) (120 atoms): 2,345 s on 32 vCPUs (AMD EPYC).", "rev-vdW-DF2 single point in our DFT code, with a search for lower electronic states, 2 runs (120 to 121 atoms): 75 to 98 s each on 16 vCPUs (AMD EPYC, Intel Xeon).", "RPBE single point in our DFT code, with a search for lower electronic states, 2 runs (120 to 121 atoms): 60 to 84 s each on 16 vCPUs (AMD EPYC, Intel Xeon).", "HSE06-D3(BJ) single point in our DFT code, with a search for lower electronic states (120 atoms): 18 s on one H200.", "ωB97M-V single point in our DFT code, with a search for lower electronic states (120 atoms): 44 s on one H200.", "search for a molecule's low forms with the learned potential OrbMol-v2, 2 runs (4 to 5 atoms): 9 to 10 s each on 8 vCPUs (AMD EPYC, Intel Xeon).", "r²SCAN+rVV10 relaxation of a molecule in our DFT code, with the learned potential OrbMol-v2 choosing the steps, 2 runs (4 to 5 atoms): 16 to 24 s each on 16 vCPUs (AMD EPYC, Intel Xeon).", "r²SCAN+rVV10 single point of a molecule in our DFT code, with a search for lower electronic states, 2 runs (4 to 5 atoms): 37 to 147 s each on 8 vCPUs (AMD EPYC, Intel Xeon).", "rev-vdW-DF2 single point of a molecule in our DFT code, with a search for lower electronic states, 2 runs (4 to 5 atoms): 20 to 81 s each on 8 vCPUs (AMD EPYC, Intel Xeon).", "RPBE single point of a molecule in our DFT code, with a search for lower electronic states, 2 runs (4 to 5 atoms): 10 to 37 s each on 8 vCPUs (AMD EPYC, Intel Xeon).", "HSE06-D3(BJ) single point of a molecule in our DFT code, with a search for lower electronic states (5 atoms): 11 s on one H200.", "ωB97M-V single point of a molecule in our DFT code, with a search for lower electronic states (5 atoms): 17 s on one H100.", "HSE06-D3(BJ) single point in our DFT code, with a search for lower electronic states (121 atoms): 25 s on one H100.", "ωB97M-V single point in our DFT code, with a search for lower electronic states (121 atoms): 74 s on one H100.", "HSE06-D3(BJ) single point of a molecule in our DFT code, with a search for lower electronic states (4 atoms): 54 s on 16 vCPUs (AMD EPYC).", "ωB97M-V single point of a molecule in our DFT code, with a search for lower electronic states (4 atoms): 54 s on 16 vCPUs (AMD EPYC)."]}